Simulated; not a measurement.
{"material": "amorphous Ba₀.₇Si₀.₃O₁.₃ on 4H-SiC", "family": "amorphous insulators on GaN and silicon carbide", "design": {"channel": "4H-SiC", "host": "Ba", "guest": "Si", "share": 0.3, "nitrogen": 0}, "what": "one periodic stack of amorphous Ba₀.₇Si₀.₃O₁.₃ and 4H-SiC(0001), with two interfaces", "formula": "Ba28C120H24O64Si132", "method": "Quenched from the melt with the learned potential PET-MAD, and partly relaxed in r²SCAN with the channel's inner planes held. The barriers use this stack's line-up, HSE06 edges for the channel, and dielectric-dependent PBE0 edges for the vibrating glass. The channel is two mirrored halves, whose backs are capped with hydrogen and face each other across a gap.", "check_against_measurements": {"summary": "Barriers for holes were compared with 18 photoemission values from three groups, mostly of simple oxides on GaN. A change of insulator within one group's values was 0.63 eV off, against 1.03 eV for predicting no change, but among the metal oxides alone it was hardly better than predicting no change. Barriers for electrons failed the same check (1.6 eV off, no better than no change), and oxynitrides, the interface's own dipole and the other properties are unchecked.", "properties": {"barrier for holes": {"bar": "missed, with an error in a change of 0.63 eV, where 0.5 was allowed and predicting no change gives 1.03", "least_change_taken_as_resolved": "0.65 eV"}}, "failed": {"barrier for electrons": "an error in a change of 1.63 eV, against a bar of 0.50 and 1.60 for predicting no change"}}, "known_limit": "Against 12 measured cases on GaN and SiC, ten of this method's conduction edges were within about 0.8 eV, as often high as low. MgO's was about 3 eV too low, and that of an oxide of Al and Ti 1.5 eV too high. So a change in the barrier for electrons between insulators was no better than predicting none.", "caveats": ["By our own rule, a cell is partly crystallised if its cations' strongest Bragg peak is over half a perfect crystal's. Glassy ones have 0.15 to 0.4 of it, and some lie between.", "The hybrid's gaps of these glasses can miss those of real films by about 2 eV either way. Silica's is 9.9 eV against a measured 8.9 (Afanas'ev and Stesmans, 2000), and MgO's barriers on GaN are 2.3 eV for holes and 0.1 for electrons, against a measured 1.2 and 2.8 (Supardan and colleagues, 2019)."], "quench_ps": 13.8, "partly_crystallised": false, "strongest_bragg_peak_of_the_cations": 0.236, "barriers_ev": {"electrons": 0.135, "holes": 2.21}, "r2scan_gap_at_one_k_point_ev": 1.86, "largest_force_left_ev_angstrom": 0.101, "structure_from_learned_potential": {"lattice_angstrom": [[9.228, 5.328, 0.0], [-9.228, 5.328, 0.0], [0.0, 0.0, 49.56]], "sites_fractional": [["Si", 0.0086, 0.5082, 0.5554], ["Si", 0.1683, 0.8399, 0.5554], ["Si", 0.9988, 0.0037, 0.5513], ["Si", 0.1646, 0.3353, 0.5514], ["Si", 0.343, 0.6686, 0.5539], ["Si", 0.3296, 0.169, 0.5502], ["Si", 0.4997, 0.5001, 0.5435], ["Si", 0.67, 0.8383, 0.5544], ["Si", 0.501, 1.0, 0.5552], ["Si", 0.6651, 0.3335, 0.5548], ["Si", 0.8338, 0.6647, 0.5559], ["Si", 0.8349, 0.175, 0.5547], ["C", 0.1744, 0.6739, 0.5417], ["C", 0.3347, 0.0034, 0.541], ["C", 0.1645, 0.1691, 0.5382], ["C", 0.3319, 0.4994, 0.539], ["C", 0.5039, 0.836, 0.5407], ["C", 0.5, 0.333, 0.5392], ["C", 0.6682, 0.6682, 0.5409], ["C", 0.8332, 0.0046, 0.5406], ["C", 0.6654, 0.1682, 0.5412], ["C", 0.8351, 0.5008, 0.542], ["C", 0.9981, 0.8336, 0.5415], ["C", 0.0019, 0.3392, 0.5405], ["Si", 0.1681, 0.6685, 0.5032], ["Si", 0.3334, 0.9995, 0.5026], ["Si", 0.1654, 0.1665, 0.5011], ["Si", 0.3318, 0.5, 0.5009], ["Si", 0.5007, 0.8347, 0.5028], ["Si", 0.5005, 0.3322, 0.5009], ["Si", 0.6683, 0.6681, 0.5018], ["Si", 0.8326, 0.0012, 0.5025], ["Si", 0.6667, 0.1668, 0.5031], ["Si", 0.8344, 0.5, 0.5033], ["Si", 0.9997, 0.8325, 0.5029], ["Si", 0.9995, 0.3342, 0.5025], ["C", 0.1667, 0.5, 0.4896], ["C", 0.3333, 0.8333, 0.4896], ["C", 0.1667, 1.0, 0.4896], ["C", 0.3333, 0.3333, 0.4896], ["C", 0.5, 0.6667, 0.4896], ["C", 0.5, 0.1667, 0.4896], ["C", 0.6667, 0.5, 0.4896], ["C", 0.8333, 0.8333, 0.4896], ["C", 0.6667, 1.0, 0.4896], ["C", 0.8333, 0.3333, 0.4896], ["C", 0.0, 0.6667, 0.4896], ["C", 0.0, 0.1667, 0.4896], ["Si", 0.1667, 0.5, 0.4513], ["Si", 0.3333, 0.8333, 0.4513], ["Si", 0.1667, 1.0, 0.4513], ["Si", 0.3333, 0.3333, 0.4513], ["Si", 0.5, 0.6667, 0.4513], ["Si", 0.5, 0.1667, 0.4513], ["Si", 0.6667, 0.5, 0.4513], ["Si", 0.8333, 0.8333, 0.4513], ["Si", 0.6667, 1.0, 0.4513], ["Si", 0.8333, 0.3333, 0.4513], ["Si", 0.0, 0.6667, 0.4513], ["Si", 0.0, 0.1667, 0.4513], ["C", 0.1667, 0.6667, 0.4386], ["C", 0.3333, 0.0, 0.4386], ["C", 0.1667, 0.1667, 0.4386], ["C", 0.3333, 0.5, 0.4386], ["C", 0.5, 0.8333, 0.4386], ["C", 0.5, 0.3333, 0.4386], ["C", 0.6667, 0.6667, 0.4386], ["C", 0.8333, 0.0, 0.4386], ["C", 0.6667, 0.1667, 0.4386], ["C", 0.8333, 0.5, 0.4386], ["C", 0.0, 0.8333, 0.4386], ["C", 0.0, 0.3333, 0.4386], ["Si", 0.1667, 0.6667, 0.4005], ["Si", 0.3333, 0.0, 0.4005], ["Si", 0.1667, 0.1667, 0.4005], ["Si", 0.3333, 0.5, 0.4005], ["Si", 0.5, 0.8333, 0.4005], ["Si", 0.5, 0.3333, 0.4005], ["Si", 0.6667, 0.6667, 0.4005], ["Si", 0.8333, 0.0, 0.4005], ["Si", 0.6667, 0.1667, 0.4005], ["Si", 0.8333, 0.5, 0.4005], ["Si", 0.0, 0.8333, 0.4005], ["Si", 0.0, 0.3333, 0.4005], ["C", 1.0, 0.5, 0.3879], ["C", 0.1667, 0.8333, 0.3879], ["C", 0.0, 0.0, 0.3879], ["C", 0.1667, 0.3333, 0.3879], ["C", 0.3333, 0.6667, 0.3879], ["C", 0.3333, 0.1667, 0.3879], ["C", 0.5, 0.5, 0.3879], ["C", 0.6667, 0.8333, 0.3879], ["C", 0.5, 1.0, 0.3879], ["C", 0.6667, 0.3333, 0.3879], ["C", 0.8333, 0.6667, 0.3879], ["C", 0.8333, 0.1667, 0.3879], ["Si", 1.0, 0.5, 0.3497], ["Si", 0.1667, 0.8333, 0.3497], ["Si", 0.0, 0.0, 0.3497], ["Si", 0.1667, 0.3333, 0.3497], ["Si", 0.3333, 0.6667, 0.3497], ["Si", 0.3333, 0.1667, 0.3497], ["Si", 0.5, 0.5, 0.3497], ["Si", 0.6667, 0.8333, 0.3497], ["Si", 0.5, 1.0, 0.3497], ["Si", 0.6667, 0.3333, 0.3497], ["Si", 0.8333, 0.6667, 0.3497], ["Si", 0.8333, 0.1667, 0.3497], ["C", 0.1667, 0.6667, 0.337], ["C", 0.3333, 0.0, 0.337], ["C", 0.1667, 0.1667, 0.337], ["C", 0.3333, 0.5, 0.337], ["C", 0.5, 0.8333, 0.337], ["C", 0.5, 0.3333, 0.337], ["C", 0.6667, 0.6667, 0.337], ["C", 0.8333, 0.0, 0.337], ["C", 0.6667, 0.1667, 0.337], ["C", 0.8333, 0.5, 0.337], ["C", 0.0, 0.8333, 0.337], ["C", 0.0, 0.3333, 0.337], ["H", 0.1667, 0.6667, 0.3154], ["H", 0.3333, 0.0, 0.3154], ["H", 0.1667, 0.1667, 0.3154], ["H", 0.3333, 0.5, 0.3154], ["H", 0.5, 0.8333, 0.3154], ["H", 0.5, 0.3333, 0.3154], ["H", 0.6667, 0.6667, 0.3154], ["H", 0.8333, 0.0, 0.3154], ["H", 0.6667, 0.1667, 0.3154], ["H", 0.8333, 0.5, 0.3154], ["H", 0.0, 0.8333, 0.3154], ["H", 0.0, 0.3333, 0.3154], ["Si", 0.0023, 0.504, 0.9962], ["Si", 0.166, 0.8377, 0.9974], ["Si", 0.0002, 0.0029, 0.0017], ["Si", 0.1669, 0.3359, 0.0018], ["Si", 0.3369, 0.6684, 0.9969], ["Si", 0.3332, 0.168, 0.0036], ["Si", 0.5014, 0.5015, 0.0013], ["Si", 0.667, 0.8351, 0.0032], ["Si", 0.4992, 0.0003, 0.9985], ["Si", 0.6684, 0.3344, 0.9973], ["Si", 0.8345, 0.6684, 0.0014], ["Si", 0.8297, 0.1654, 0.9978], ["C", 0.1687, 0.6696, 0.0104], ["C", 0.3329, 0.0002, 0.0126], ["C", 0.1654, 0.1686, 0.0146], ["C", 0.3346, 0.5018, 0.0124], ["C", 0.4992, 0.8341, 0.0126], ["C", 0.5027, 0.3356, 0.0126], ["C", 0.6671, 0.6667, 0.0143], ["C", 0.8341, 0.0027, 0.0131], ["C", 0.6661, 0.1679, 0.0116], ["C", 0.8351, 0.5012, 0.0113], ["C", 0.9999, 0.8356, 0.0126], ["C", 0.9984, 0.335, 0.0112], ["Si", 0.167, 0.6671, 0.0493], ["Si", 0.3333, 0.9991, 0.0506], ["Si", 0.166, 0.1669, 0.0519], ["Si", 0.3334, 0.5009, 0.0508], ["Si", 0.4989, 0.8335, 0.0506], ["Si", 0.5014, 0.334, 0.0509], ["Si", 0.6667, 0.6663, 0.0517], ["Si", 0.8336, 0.0012, 0.0511], ["Si", 0.6667, 0.1671, 0.0499], ["Si", 0.8341, 0.4997, 0.05], ["Si", 0.0003, 0.8334, 0.0508], ["Si", 0.9991, 0.3341, 0.05], ["C", 0.1667, 0.5, 0.0634], ["C", 0.3333, 0.8333, 0.0634], ["C", 0.1667, 1.0, 0.0634], ["C", 0.3333, 0.3333, 0.0634], ["C", 0.5, 0.6667, 0.0634], ["C", 0.5, 0.1667, 0.0634], ["C", 0.6667, 0.5, 0.0634], ["C", 0.8333, 0.8333, 0.0634], ["C", 0.6667, 1.0, 0.0634], ["C", 0.8333, 0.3333, 0.0634], ["C", 0.0, 0.6667, 0.0634], ["C", 0.0, 0.1667, 0.0634], ["Si", 0.1667, 0.5, 0.1016], ["Si", 0.3333, 0.8333, 0.1016], ["Si", 0.1667, 1.0, 0.1016], ["Si", 0.3333, 0.3333, 0.1016], ["Si", 0.5, 0.6667, 0.1016], ["Si", 0.5, 0.1667, 0.1016], ["Si", 0.6667, 0.5, 0.1016], ["Si", 0.8333, 0.8333, 0.1016], ["Si", 0.6667, 1.0, 0.1016], ["Si", 0.8333, 0.3333, 0.1016], ["Si", 0.0, 0.6667, 0.1016], ["Si", 0.0, 0.1667, 0.1016], ["C", 0.1667, 0.6667, 0.1143], ["C", 0.3333, 0.0, 0.1143], ["C", 0.1667, 0.1667, 0.1143], ["C", 0.3333, 0.5, 0.1143], ["C", 0.5, 0.8333, 0.1143], ["C", 0.5, 0.3333, 0.1143], ["C", 0.6667, 0.6667, 0.1143], ["C", 0.8333, 0.0, 0.1143], ["C", 0.6667, 0.1667, 0.1143], ["C", 0.8333, 0.5, 0.1143], ["C", 0.0, 0.8333, 0.1143], ["C", 0.0, 0.3333, 0.1143], ["Si", 0.1667, 0.6667, 0.1524], ["Si", 0.3333, 0.0, 0.1524], ["Si", 0.1667, 0.1667, 0.1524], ["Si", 0.3333, 0.5, 0.1524], ["Si", 0.5, 0.8333, 0.1524], ["Si", 0.5, 0.3333, 0.1524], ["Si", 0.6667, 0.6667, 0.1524], ["Si", 0.8333, 0.0, 0.1524], ["Si", 0.6667, 0.1667, 0.1524], ["Si", 0.8333, 0.5, 0.1524], ["Si", 0.0, 0.8333, 0.1524], ["Si", 0.0, 0.3333, 0.1524], ["C", 1.0, 0.5, 0.165], ["C", 0.1667, 0.8333, 0.165], ["C", 0.0, 0.0, 0.165], ["C", 0.1667, 0.3333, 0.165], ["C", 0.3333, 0.6667, 0.165], ["C", 0.3333, 0.1667, 0.165], ["C", 0.5, 0.5, 0.165], ["C", 0.6667, 0.8333, 0.165], ["C", 0.5, 1.0, 0.165], ["C", 0.6667, 0.3333, 0.165], ["C", 0.8333, 0.6667, 0.165], ["C", 0.8333, 0.1667, 0.165], ["Si", 1.0, 0.5, 0.2032], ["Si", 0.1667, 0.8333, 0.2032], ["Si", 0.0, 0.0, 0.2032], ["Si", 0.1667, 0.3333, 0.2032], ["Si", 0.3333, 0.6667, 0.2032], ["Si", 0.3333, 0.1667, 0.2032], ["Si", 0.5, 0.5, 0.2032], ["Si", 0.6667, 0.8333, 0.2032], ["Si", 0.5, 1.0, 0.2032], ["Si", 0.6667, 0.3333, 0.2032], ["Si", 0.8333, 0.6667, 0.2032], ["Si", 0.8333, 0.1667, 0.2032], ["C", 0.1667, 0.6667, 0.2159], ["C", 0.3333, 0.0, 0.2159], ["C", 0.1667, 0.1667, 0.2159], ["C", 0.3333, 0.5, 0.2159], ["C", 0.5, 0.8333, 0.2159], ["C", 0.5, 0.3333, 0.2159], ["C", 0.6667, 0.6667, 0.2159], ["C", 0.8333, 0.0, 0.2159], ["C", 0.6667, 0.1667, 0.2159], ["C", 0.8333, 0.5, 0.2159], ["C", 0.0, 0.8333, 0.2159], ["C", 0.0, 0.3333, 0.2159], ["H", 0.1667, 0.6667, 0.2375], ["H", 0.3333, 0.0, 0.2375], ["H", 0.1667, 0.1667, 0.2375], ["H", 0.3333, 0.5, 0.2375], ["H", 0.5, 0.8333, 0.2375], ["H", 0.5, 0.3333, 0.2375], ["H", 0.6667, 0.6667, 0.2375], ["H", 0.8333, 0.0, 0.2375], ["H", 0.6667, 0.1667, 0.2375], ["H", 0.8333, 0.5, 0.2375], ["H", 0.0, 0.8333, 0.2375], ["H", 0.0, 0.3333, 0.2375], ["Si", 0.1318, 0.7215, 0.68], ["O", 0.6434, 0.4104, 0.6961], ["O", 0.4557, 0.9831, 0.8975], ["Ba", 0.0717, 0.5255, 0.8589], ["Ba", 0.8396, 0.4163, 0.6233], ["Ba", 0.9711, 0.8557, 0.6255], ["Si", 0.085, 0.2885, 0.7392], ["O", 0.0211, 0.0357, 0.5845], ["O", 0.182, 0.5146, 0.9008], ["O", 0.8581, 0.5178, 0.7966], ["O", 0.5909, 0.5369, 0.8593], ["O", 0.5811, 0.4002, 0.6432], ["O", 0.4808, 0.2495, 0.8546], ["O", 0.6745, 0.8195, 0.97], ["O", 0.0603, 0.6972, 0.7099], ["O", 0.9461, 0.2247, 0.8473], ["Ba", 0.7073, 0.0141, 0.6214], ["Ba", 0.8515, 0.6979, 0.8444], ["Si", 0.5173, 0.3681, 0.6735], ["O", 0.3504, 0.6622, 0.9647], ["O", 0.6782, 0.7515, 0.8096], ["Ba", 0.3937, 0.4888, 0.915], ["O", 0.8154, 0.6759, 0.9676], ["Ba", 0.246, 0.7192, 0.6173], ["O", 0.2193, 0.7937, 0.8311], ["Ba", 0.637, 0.1234, 0.8604], ["Si", 0.1649, 0.1799, 0.5964], ["O", 0.2426, 0.8994, 0.6742], ["Ba", 0.4502, 0.279, 0.7358], ["O", 0.6353, 0.3303, 0.5868], ["Ba", 0.8188, 0.8677, 0.7642], ["O", 0.0693, 0.4319, 0.7479], ["O", 0.7492, 0.9436, 0.8489], ["O", 0.7794, 0.8521, 0.6586], ["Ba", 0.8795, 0.4003, 0.7077], ["O", 0.8776, 0.2593, 0.6582], ["Ba", 0.3814, 0.6131, 0.715], ["O", 0.1718, 0.1617, 0.6279], ["O", 0.6758, 0.6954, 0.9255], ["Ba", 0.4467, 0.4827, 0.8157], ["O", 0.2169, 0.631, 0.6759], ["O", 0.5256, 0.5253, 0.9675], ["Ba", 0.9966, 0.308, 0.9291], ["O", 0.3466, 0.8107, 0.7828], ["Si", 0.4075, 0.0318, 0.6828], ["Ba", 0.9276, 0.2936, 0.7951], ["Ba", 0.7982, 0.6915, 0.6954], ["O", 0.0288, 0.5235, 0.5876], ["O", 0.7194, 0.0139, 0.7984], ["Ba", 0.249, 0.9847, 0.8644], ["O", 0.999, 0.5025, 0.9633], ["O", 0.3136, 0.1755, 0.9706], ["O", 0.4948, 0.9883, 0.5878], ["O", 0.82, 0.66, 0.5884], ["Ba", 0.8221, 0.5193, 0.9254], ["O", 0.1736, 0.3185, 0.9679], ["O", 0.445, 0.0321, 0.7143], ["O", 0.186, 0.1789, 0.9256], ["O", 0.8397, 0.1898, 0.5867], ["Si", 0.6595, 0.884, 0.8204], ["O", 0.8168, 0.6119, 0.7498], ["Si", 0.9058, 0.0754, 0.863], ["O", 0.764, 0.4241, 0.8679], ["Ba", 0.5608, 0.0054, 0.7576], ["Ba", 0.2374, 0.7474, 0.9294], ["O", 0.3111, 0.1873, 0.583], ["O", 0.0115, 0.0071, 0.8631], ["O", 0.5615, 0.3811, 0.9031], ["Si", 0.5966, 0.3961, 0.8707], ["Ba", 0.5628, 0.5796, 0.6092], ["Si", 0.1723, 0.1712, 0.9576], ["O", 0.1689, 0.8565, 0.5879], ["O", 0.6821, 0.8322, 0.5867], ["Ba", 0.4578, 0.1584, 0.9328], ["Ba", 0.1345, 0.3204, 0.6642], ["O", 0.2587, 0.3503, 0.7362], ["Si", 0.6682, 0.6756, 0.9574], ["O", 0.5779, 0.4378, 0.7784], ["O", 0.173, 0.3267, 0.585], ["Si", 0.7419, 0.4724, 0.7713], ["Si", 0.3247, 0.7527, 0.814], ["O", 0.6366, 0.8339, 0.7298], ["O", 0.4911, 0.8374, 0.8285], ["O", 0.1555, 0.8511, 0.9654], ["Ba", 0.088, 0.6714, 0.7623], ["O", 0.8529, 0.0837, 0.8939], ["O", 0.0274, 0.7443, 0.8917], ["Ba", 0.6381, 0.9525, 0.9303], ["O", 0.8226, 0.1483, 0.9654], ["O", 0.6637, 0.338, 0.9648], ["Ba", 0.7445, 0.024, 0.6887], ["O", 0.4321, 0.4544, 0.681], ["O", 0.7227, 0.3212, 0.7568], ["Ba", 0.4387, 0.1405, 0.6205], ["O", 0.0006, 0.1585, 0.7611], ["O", 0.0026, 0.2336, 0.7098], ["O", 0.492, 0.9927, 0.9661], ["O", 0.0018, 0.6713, 0.6576], ["O", 0.0224, 0.0293, 0.968], ["O", 0.4035, 0.1862, 0.6768], ["Ba", 0.9625, 0.9071, 0.9158], ["O", 0.257, 0.5777, 0.816], ["O", 0.5177, 0.0205, 0.6618], ["O", 0.3676, 0.6462, 0.5854]]}, "structure_after_r2scan": {"lattice_angstrom": [[9.228, 5.328, 0.0], [-9.228, 5.328, 0.0], [0.0, 0.0, 49.56]], "sites_fractional": [["Si", 0.0075, 0.5055, 0.5553], ["Si", 0.1695, 0.8376, 0.5556], ["Si", 0.998, 0.0009, 0.5513], ["Si", 0.1637, 0.3326, 0.5516], ["Si", 0.3433, 0.6667, 0.5541], ["Si", 0.3288, 0.1674, 0.5503], ["Si", 0.4994, 0.4991, 0.5441], ["Si", 0.6695, 0.8347, 0.5538], ["Si", 0.5022, 0.9979, 0.5545], ["Si", 0.6651, 0.3315, 0.5547], ["Si", 0.8335, 0.6623, 0.5555], ["Si", 0.8344, 0.1725, 0.5544], ["C", 0.174, 0.6716, 0.5419], ["C", 0.3351, 0.0022, 0.5411], ["C", 0.1638, 0.1669, 0.5384], ["C", 0.3312, 0.4972, 0.5392], ["C", 0.5035, 0.8336, 0.5404], ["C", 0.4996, 0.3321, 0.5396], ["C", 0.6685, 0.6661, 0.5405], ["C", 0.8331, 0.0026, 0.5405], ["C", 0.6658, 0.1668, 0.5409], ["C", 0.8349, 0.4987, 0.5419], ["C", 0.9989, 0.832, 0.5417], ["C", 0.0015, 0.3371, 0.5406], ["Si", 0.1683, 0.6683, 0.5033], ["Si", 0.3334, 0.9994, 0.5027], ["Si", 0.1652, 0.1661, 0.5012], ["Si", 0.3318, 0.4995, 0.501], ["Si", 0.5006, 0.8342, 0.5026], ["Si", 0.5005, 0.3324, 0.501], ["Si", 0.6679, 0.6673, 0.5016], ["Si", 0.8327, 0.001, 0.5025], ["Si", 0.6669, 0.1667, 0.503], ["Si", 0.8344, 0.4996, 0.5033], ["Si", 0.9999, 0.8322, 0.503], ["Si", 0.9996, 0.3339, 0.5026], ["C", 0.1667, 0.5, 0.4896], ["C", 0.3333, 0.8333, 0.4896], ["C", 0.1667, 1.0, 0.4896], ["C", 0.3333, 0.3333, 0.4896], ["C", 0.5, 0.6667, 0.4896], ["C", 0.5, 0.1667, 0.4896], ["C", 0.6667, 0.5, 0.4896], ["C", 0.8333, 0.8333, 0.4896], ["C", 0.6667, 1.0, 0.4896], ["C", 0.8333, 0.3333, 0.4896], ["C", 0.0, 0.6667, 0.4896], ["C", 0.0, 0.1667, 0.4896], ["Si", 0.1667, 0.5, 0.4513], ["Si", 0.3333, 0.8333, 0.4513], ["Si", 0.1667, 1.0, 0.4513], ["Si", 0.3333, 0.3333, 0.4513], ["Si", 0.5, 0.6667, 0.4513], ["Si", 0.5, 0.1667, 0.4513], ["Si", 0.6667, 0.5, 0.4513], ["Si", 0.8333, 0.8333, 0.4513], ["Si", 0.6667, 1.0, 0.4513], ["Si", 0.8333, 0.3333, 0.4513], ["Si", 0.0, 0.6667, 0.4513], ["Si", 0.0, 0.1667, 0.4513], ["C", 0.1667, 0.6667, 0.4386], ["C", 0.3333, 0.0, 0.4386], ["C", 0.1667, 0.1667, 0.4386], ["C", 0.3333, 0.5, 0.4386], ["C", 0.5, 0.8333, 0.4386], ["C", 0.5, 0.3333, 0.4386], ["C", 0.6667, 0.6667, 0.4386], ["C", 0.8333, 0.0, 0.4386], ["C", 0.6667, 0.1667, 0.4386], ["C", 0.8333, 0.5, 0.4386], ["C", 0.0, 0.8333, 0.4386], ["C", 0.0, 0.3333, 0.4386], ["Si", 0.1667, 0.6667, 0.4005], ["Si", 0.3333, 0.0, 0.4005], ["Si", 0.1667, 0.1667, 0.4005], ["Si", 0.3333, 0.5, 0.4005], ["Si", 0.5, 0.8333, 0.4005], ["Si", 0.5, 0.3333, 0.4005], ["Si", 0.6667, 0.6667, 0.4005], ["Si", 0.8333, 0.0, 0.4005], ["Si", 0.6667, 0.1667, 0.4005], ["Si", 0.8333, 0.5, 0.4005], ["Si", 0.0, 0.8333, 0.4005], ["Si", 0.0, 0.3333, 0.4005], ["C", 1.0, 0.5, 0.3879], ["C", 0.1667, 0.8333, 0.3879], ["C", 0.0, 0.0, 0.3879], ["C", 0.1667, 0.3333, 0.3879], ["C", 0.3333, 0.6667, 0.3879], ["C", 0.3333, 0.1667, 0.3879], ["C", 0.5, 0.5, 0.3879], ["C", 0.6667, 0.8333, 0.3879], ["C", 0.5, 1.0, 0.3879], ["C", 0.6667, 0.3333, 0.3879], ["C", 0.8333, 0.6667, 0.3879], ["C", 0.8333, 0.1667, 0.3879], ["Si", 1.0, 0.5, 0.3497], ["Si", 0.1667, 0.8333, 0.3497], ["Si", 0.0, 0.0, 0.3497], ["Si", 0.1667, 0.3333, 0.3497], ["Si", 0.3333, 0.6667, 0.3497], ["Si", 0.3333, 0.1667, 0.3497], ["Si", 0.5, 0.5, 0.3497], ["Si", 0.6667, 0.8333, 0.3497], ["Si", 0.5, 1.0, 0.3497], ["Si", 0.6667, 0.3333, 0.3497], ["Si", 0.8333, 0.6667, 0.3497], ["Si", 0.8333, 0.1667, 0.3497], ["C", 0.1667, 0.6667, 0.337], ["C", 0.3333, 0.0, 0.337], ["C", 0.1667, 0.1667, 0.337], ["C", 0.3333, 0.5, 0.337], ["C", 0.5, 0.8333, 0.337], ["C", 0.5, 0.3333, 0.337], ["C", 0.6667, 0.6667, 0.337], ["C", 0.8333, 0.0, 0.337], ["C", 0.6667, 0.1667, 0.337], ["C", 0.8333, 0.5, 0.337], ["C", 0.0, 0.8333, 0.337], ["C", 0.0, 0.3333, 0.337], ["H", 0.1667, 0.6667, 0.3154], ["H", 0.3333, 0.0, 0.3154], ["H", 0.1667, 0.1667, 0.3154], ["H", 0.3333, 0.5, 0.3154], ["H", 0.5, 0.8333, 0.3154], ["H", 0.5, 0.3333, 0.3154], ["H", 0.6667, 0.6667, 0.3154], ["H", 0.8333, 0.0, 0.3154], ["H", 0.6667, 0.1667, 0.3154], ["H", 0.8333, 0.5, 0.3154], ["H", 0.0, 0.8333, 0.3154], ["H", 0.0, 0.3333, 0.3154], ["Si", 0.0004, 0.5006, 0.9962], ["Si", 0.1656, 0.8367, 0.9974], ["Si", 0.9987, 0.0003, 0.0021], ["Si", 0.1654, 0.3337, 0.0016], ["Si", 0.3369, 0.6666, 0.9971], ["Si", 0.3324, 0.167, 0.0036], ["Si", 0.5, 0.499, 0.0018], ["Si", 0.6667, 0.833, 0.0034], ["Si", 0.4984, 0.998, 0.9989], ["Si", 0.6651, 0.3304, 0.9976], ["Si", 0.8337, 0.6661, 0.0016], ["Si", 0.8274, 0.1618, 0.998], ["C", 0.1679, 0.6679, 0.01], ["C", 0.3322, 0.9993, 0.0125], ["C", 0.1646, 0.167, 0.0145], ["C", 0.3331, 0.4997, 0.0123], ["C", 0.4991, 0.8322, 0.0126], ["C", 0.5013, 0.3336, 0.0129], ["C", 0.6665, 0.6649, 0.0144], ["C", 0.8332, 0.0005, 0.0132], ["C", 0.665, 0.1657, 0.0119], ["C", 0.8335, 0.4986, 0.0112], ["C", 0.9992, 0.8334, 0.0126], ["C", 0.9971, 0.3325, 0.011], ["Si", 0.1669, 0.6669, 0.0492], ["Si", 0.3332, 0.999, 0.0506], ["Si", 0.1659, 0.1667, 0.0519], ["Si", 0.333, 0.5003, 0.0507], ["Si", 0.499, 0.8331, 0.0506], ["Si", 0.5011, 0.3335, 0.051], ["Si", 0.6666, 0.666, 0.0518], ["Si", 0.8333, 0.0007, 0.0512], ["Si", 0.6665, 0.1667, 0.05], ["Si", 0.8337, 0.4992, 0.05], ["Si", 0.0002, 0.833, 0.0508], ["Si", 0.9989, 0.3335, 0.0499], ["C", 0.1667, 0.5, 0.0634], ["C", 0.3333, 0.8333, 0.0634], ["C", 0.1667, 1.0, 0.0634], ["C", 0.3333, 0.3333, 0.0634], ["C", 0.5, 0.6667, 0.0634], ["C", 0.5, 0.1667, 0.0634], ["C", 0.6667, 0.5, 0.0634], ["C", 0.8333, 0.8333, 0.0634], ["C", 0.6667, 1.0, 0.0634], ["C", 0.8333, 0.3333, 0.0634], ["C", 0.0, 0.6667, 0.0634], ["C", 0.0, 0.1667, 0.0634], ["Si", 0.1667, 0.5, 0.1016], ["Si", 0.3333, 0.8333, 0.1016], ["Si", 0.1667, 1.0, 0.1016], ["Si", 0.3333, 0.3333, 0.1016], ["Si", 0.5, 0.6667, 0.1016], ["Si", 0.5, 0.1667, 0.1016], ["Si", 0.6667, 0.5, 0.1016], ["Si", 0.8333, 0.8333, 0.1016], ["Si", 0.6667, 1.0, 0.1016], ["Si", 0.8333, 0.3333, 0.1016], ["Si", 0.0, 0.6667, 0.1016], ["Si", 0.0, 0.1667, 0.1016], ["C", 0.1667, 0.6667, 0.1143], ["C", 0.3333, 0.0, 0.1143], ["C", 0.1667, 0.1667, 0.1143], ["C", 0.3333, 0.5, 0.1143], ["C", 0.5, 0.8333, 0.1143], ["C", 0.5, 0.3333, 0.1143], ["C", 0.6667, 0.6667, 0.1143], ["C", 0.8333, 0.0, 0.1143], ["C", 0.6667, 0.1667, 0.1143], ["C", 0.8333, 0.5, 0.1143], ["C", 0.0, 0.8333, 0.1143], ["C", 0.0, 0.3333, 0.1143], ["Si", 0.1667, 0.6667, 0.1524], ["Si", 0.3333, 0.0, 0.1524], ["Si", 0.1667, 0.1667, 0.1524], ["Si", 0.3333, 0.5, 0.1524], ["Si", 0.5, 0.8333, 0.1524], ["Si", 0.5, 0.3333, 0.1524], ["Si", 0.6667, 0.6667, 0.1524], ["Si", 0.8333, 0.0, 0.1524], ["Si", 0.6667, 0.1667, 0.1524], ["Si", 0.8333, 0.5, 0.1524], ["Si", 0.0, 0.8333, 0.1524], ["Si", 0.0, 0.3333, 0.1524], ["C", 1.0, 0.5, 0.165], ["C", 0.1667, 0.8333, 0.165], ["C", 0.0, 0.0, 0.165], ["C", 0.1667, 0.3333, 0.165], ["C", 0.3333, 0.6667, 0.165], ["C", 0.3333, 0.1667, 0.165], ["C", 0.5, 0.5, 0.165], ["C", 0.6667, 0.8333, 0.165], ["C", 0.5, 1.0, 0.165], ["C", 0.6667, 0.3333, 0.165], ["C", 0.8333, 0.6667, 0.165], ["C", 0.8333, 0.1667, 0.165], ["Si", 1.0, 0.5, 0.2032], ["Si", 0.1667, 0.8333, 0.2032], ["Si", 0.0, 0.0, 0.2032], ["Si", 0.1667, 0.3333, 0.2032], ["Si", 0.3333, 0.6667, 0.2032], ["Si", 0.3333, 0.1667, 0.2032], ["Si", 0.5, 0.5, 0.2032], ["Si", 0.6667, 0.8333, 0.2032], ["Si", 0.5, 1.0, 0.2032], ["Si", 0.6667, 0.3333, 0.2032], ["Si", 0.8333, 0.6667, 0.2032], ["Si", 0.8333, 0.1667, 0.2032], ["C", 0.1667, 0.6667, 0.2159], ["C", 0.3333, 0.0, 0.2159], ["C", 0.1667, 0.1667, 0.2159], ["C", 0.3333, 0.5, 0.2159], ["C", 0.5, 0.8333, 0.2159], ["C", 0.5, 0.3333, 0.2159], ["C", 0.6667, 0.6667, 0.2159], ["C", 0.8333, 0.0, 0.2159], ["C", 0.6667, 0.1667, 0.2159], ["C", 0.8333, 0.5, 0.2159], ["C", 0.0, 0.8333, 0.2159], ["C", 0.0, 0.3333, 0.2159], ["H", 0.1667, 0.6667, 0.2375], ["H", 0.3333, 0.0, 0.2375], ["H", 0.1667, 0.1667, 0.2375], ["H", 0.3333, 0.5, 0.2375], ["H", 0.5, 0.8333, 0.2375], ["H", 0.5, 0.3333, 0.2375], ["H", 0.6667, 0.6667, 0.2375], ["H", 0.8333, 0.0, 0.2375], ["H", 0.6667, 0.1667, 0.2375], ["H", 0.8333, 0.5, 0.2375], ["H", 0.0, 0.8333, 0.2375], ["H", 0.0, 0.3333, 0.2375], ["Si", 0.1133, 0.6825, 0.6805], ["O", 0.6185, 0.3682, 0.6983], ["O", 0.443, 0.9616, 0.8969], ["Ba", 0.057, 0.4948, 0.8593], ["Ba", 0.8392, 0.3903, 0.6224], ["Ba", 0.9764, 0.839, 0.6239], ["Si", 0.0597, 0.2269, 0.7383], ["O", 0.0181, 0.0294, 0.5848], ["O", 0.1701, 0.4937, 0.9013], ["O", 0.8404, 0.4616, 0.7961], ["O", 0.5912, 0.5111, 0.8588], ["O", 0.5874, 0.3772, 0.6449], ["O", 0.4665, 0.2225, 0.8558], ["O", 0.6761, 0.8159, 0.97], ["O", 0.0369, 0.6498, 0.7099], ["O", 0.931, 0.1915, 0.8476], ["Ba", 0.704, 0.0001, 0.6193], ["Ba", 0.847, 0.6814, 0.8468], ["Si", 0.5047, 0.3332, 0.6735], ["O", 0.3526, 0.6601, 0.9647], ["O", 0.673, 0.718, 0.8093], ["Ba", 0.3834, 0.4739, 0.9184], ["O", 0.8148, 0.6718, 0.9675], ["Ba", 0.2421, 0.703, 0.6179], ["O", 0.2102, 0.7595, 0.8317], ["Ba", 0.621, 0.0937, 0.8588], ["Si", 0.1609, 0.1745, 0.5967], ["O", 0.2214, 0.8629, 0.6759], ["Ba", 0.4274, 0.2299, 0.7359], ["O", 0.6359, 0.3258, 0.5868], ["Ba", 0.8077, 0.8247, 0.7627], ["O", 0.0532, 0.3757, 0.7465], ["O", 0.7345, 0.9109, 0.8485], ["O", 0.7453, 0.7905, 0.6535], ["Ba", 0.8503, 0.3425, 0.7075], ["O", 0.8614, 0.216, 0.6603], ["Ba", 0.3616, 0.5677, 0.7139], ["O", 0.1655, 0.151, 0.6282], ["O", 0.67, 0.6853, 0.9257], ["Ba", 0.4401, 0.4521, 0.8166], ["O", 0.2021, 0.596, 0.6761], ["O", 0.5245, 0.5211, 0.968], ["Ba", 0.9803, 0.2872, 0.9289], ["O", 0.3258, 0.7732, 0.7824], ["Si", 0.3913, 0.9944, 0.6808], ["Ba", 0.9208, 0.2506, 0.7954], ["Ba", 0.7825, 0.6455, 0.6926], ["O", 0.0259, 0.5186, 0.5877], ["O", 0.7062, 0.9761, 0.7975], ["Ba", 0.2367, 0.9531, 0.865], ["O", 0.9968, 0.497, 0.9632], ["O", 0.3135, 0.1772, 0.9704], ["O", 0.4994, 0.9845, 0.5871], ["O", 0.8205, 0.6555, 0.5882], ["Ba", 0.8047, 0.4984, 0.9265], ["O", 0.1698, 0.3149, 0.9675], ["O", 0.4471, 0.0002, 0.7113], ["O", 0.1777, 0.1682, 0.9256], ["O", 0.8383, 0.1862, 0.5866], ["Si", 0.6482, 0.8475, 0.8197], ["O", 0.797, 0.5639, 0.7509], ["Si", 0.8894, 0.0425, 0.8634], ["O", 0.7474, 0.3827, 0.8717], ["Ba", 0.5459, 0.9623, 0.7564], ["Ba", 0.2174, 0.7216, 0.9308], ["O", 0.308, 0.1839, 0.5833], ["O", 0.9965, 0.9759, 0.8635], ["O", 0.543, 0.3629, 0.904], ["Si", 0.5842, 0.3677, 0.8722], ["Ba", 0.5784, 0.5846, 0.613], ["Si", 0.1685, 0.1666, 0.9577], ["O", 0.173, 0.8518, 0.5883], ["O", 0.6824, 0.8243, 0.5859], ["Ba", 0.4452, 0.1376, 0.9331], ["Ba", 0.1165, 0.2655, 0.6698], ["O", 0.2234, 0.2859, 0.7264], ["Si", 0.6666, 0.6703, 0.9578], ["O", 0.5571, 0.386, 0.7791], ["O", 0.1679, 0.3205, 0.5853], ["Si", 0.7216, 0.4214, 0.7715], ["Si", 0.3085, 0.7141, 0.8134], ["O", 0.6183, 0.7889, 0.7292], ["O", 0.4769, 0.7922, 0.8269], ["O", 0.1563, 0.8516, 0.9651], ["Ba", 0.0651, 0.6142, 0.7618], ["O", 0.8366, 0.0517, 0.8942], ["O", 0.0127, 0.7214, 0.8921], ["Ba", 0.6207, 0.9318, 0.9308], ["O", 0.8167, 0.1406, 0.9656], ["O", 0.6546, 0.3279, 0.9651], ["Ba", 0.7047, 0.9626, 0.6862], ["O", 0.4188, 0.4207, 0.6791], ["O", 0.7, 0.2712, 0.7563], ["Ba", 0.4357, 0.1271, 0.6186], ["O", 0.0144, 0.1174, 0.7641], ["O", 0.9417, 0.1463, 0.7138], ["O", 0.4892, 0.9866, 0.9665], ["O", 0.9871, 0.6387, 0.6574], ["O", 0.0196, 0.0256, 0.9683], ["O", 0.389, 0.1503, 0.6751], ["Ba", 0.9575, 0.8918, 0.918], ["O", 0.2367, 0.5382, 0.8148], ["O", 0.4879, 0.9744, 0.6578], ["O", 0.3684, 0.6443, 0.5856]]}, "definitions": "The barrier for holes is the channel's valence edge less the insulator's, and that for electrons is the insulator's conduction edge less the channel's. By our own rule, the glass's valence edge passes over one filled level for every 20 anions, which in oxides usually puts it 0.2 to 0.7 eV under the highest, and with nitrogen can put it further. Its conduction edge passes over up to as many empty levels that are spread over fewer than ten atoms.", "run_times": ["r²SCAN and HSE06 on the channel's crystal (8 atoms): 8 s on 16 vCPUs (Intel Xeon).", "melt, quench and vibrations of the glass with PET-MAD, 6 runs (99 atoms): 3,023 to 3,166 s each on 4 vCPUs (AMD EPYC).", "r²SCAN relaxation of the glass in the DFT code, 6 runs (99 atoms): 298 to 809 s each on 16 vCPUs (AMD EPYC, Intel Xeon).", "levels of the glass in the DFT code, once with HSE06 and twice with dielectric-dependent PBE0, 6 runs (99 atoms): 233 to 550 s each on 16 vCPUs (AMD EPYC, Intel Xeon).", "melt and quench of the insulator on the channel with PET-MAD, 10 runs (272 atoms): 1,048 to 2,804 s each on 16 vCPUs (AMD EPYC, Intel Xeon).", "r²SCAN relaxation of the stack in the DFT code, 10 runs (368 atoms): 197 to 683 s each on 16 vCPUs (AMD EPYC, Intel Xeon)."]}